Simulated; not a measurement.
{"formula": "C4H4N6S4Zn", "space_group": "P2_12_12_1", "property": "electric field gradients and quadrupole couplings", "method": {"name": "r²SCAN+rVV10", "program": "dft", "known_error": "In our tests on 74 crystals, 83 quadrupole couplings of various elements lay typically 10% from the measured ones, and within 25% four times in five, though small ones can be far off."}, "notes": ["The gradients are for atoms at rest. Vzz is the tensor's principal value of largest size. A coupling is the size of eQVzz/h, for the isotope's tabulated quadrupole moment Q (Stone, IAEA, INDC(NDS)-0833, 2021). A site's number counts its element's sites in the structure's order.", "Our tests had no ²H, and no ¹⁴N in a molecule. Where water or a CH₃, NH₃ or NH₄ group turns, a measured coupling is an average, and can be far smaller.", "The remaining notes are on the crystal's structure and ground state.", "The gap in r²SCAN+rVV10 is typically 20 to 30% too narrow, by our tests."], "caution": "Some of these results are doubtful; see the notes after them.", "structure": {"cell": {"a": 8.119, "b": 11.028, "c": 11.093}, "sites": [["Zn", "4a", 0.115, 0.1231, 0.1412], ["C", "4a", 0.0536, 0.392, 0.1042], ["C", "4a", 0.1535, 0.0865, 0.6042], ["C", "4a", 0.1893, 0.5589, 0.2074], ["C", "4a", 0.2449, 0.8533, 0.9085], ["N", "4a", 0.0398, 0.5326, 0.2477], ["N", "4a", 0.0357, 0.9386, 0.3107], ["N", "4a", 0.0792, 0.0711, 0.7103], ["N", "4a", 0.1638, 0.9443, 0.9533], ["N", "4a", 0.2218, 0.9797, 0.0635], ["N", "4a", 0.2177, 0.3523, 0.7528], ["H", "4a", -0.0089, 0.1321, 0.7332], ["H", "4a", 0.1399, 0.0301, 0.7791], ["H", "4a", 0.0937, 0.3531, 0.7411], ["H", "4a", 0.2401, 0.6923, 0.3268], ["S", "4a", -0.0007, 0.2664, 0.0181], ["S", "4a", 0.0961, 0.198, 0.502], ["S", "4a", 0.2009, 0.7839, 0.7729], ["S", "4a", 0.2447, 0.4674, 0.0868]], "relaxed_in": "r²SCAN+rVV10", "starting_structure": "a measured one from the Crystallography Open Database"}, "values": {"sites": {"Zn": {"Vzz_1e21_V_per_m2": -3.02, "asymmetry": 0.97, "isotope": "67Zn", "quadrupole_coupling_size_MHz": 8.9, "highest_NQR_line_MHz": 2.37}, "C1": {"Vzz_1e21_V_per_m2": -1.58, "asymmetry": 0.83}, "C2": {"Vzz_1e21_V_per_m2": -1.48, "asymmetry": 0.91}, "C3": {"Vzz_1e21_V_per_m2": -1.45, "asymmetry": 1.0}, "C4": {"Vzz_1e21_V_per_m2": -1.49, "asymmetry": 0.67}, "N1": {"Vzz_1e21_V_per_m2": 7.27, "asymmetry": 0.08, "Vzz_axis": "at 43° to its shortest bond (to C)", "isotope": "14N", "quadrupole_coupling_size_MHz": 3.59, "highest_NQR_line_MHz": 2.76}, "N2": {"Vzz_1e21_V_per_m2": -8.81, "asymmetry": 0.64, "Vzz_axis": "at 43° to its shortest bond (to C)", "isotope": "14N", "quadrupole_coupling_size_MHz": 4.35, "highest_NQR_line_MHz": 3.97}, "N3": {"Vzz_1e21_V_per_m2": -8.05, "asymmetry": 0.4, "Vzz_axis": "at 81° to the line to its nearest atom, an H", "isotope": "14N", "quadrupole_coupling_size_MHz": 3.98, "highest_NQR_line_MHz": 3.38}, "N4": {"Vzz_1e21_V_per_m2": -8.37, "asymmetry": 0.73, "Vzz_axis": "at 43° to its shortest bond (to C)", "isotope": "14N", "quadrupole_coupling_size_MHz": 4.14, "highest_NQR_line_MHz": 3.85}, "N5": {"Vzz_1e21_V_per_m2": 7.36, "asymmetry": 0.13, "Vzz_axis": "at 43° to its shortest bond (to C)", "isotope": "14N", "quadrupole_coupling_size_MHz": 3.64, "highest_NQR_line_MHz": 2.85}, "N6": {"Vzz_1e21_V_per_m2": -8.45, "asymmetry": 0.34, "Vzz_axis": "at 81° to the line to its nearest atom, an H", "isotope": "14N", "quadrupole_coupling_size_MHz": 4.18, "highest_NQR_line_MHz": 3.48}, "H1": {"Vzz_1e21_V_per_m2": 3.4, "asymmetry": 0.19, "isotope": "2H", "quadrupole_coupling_size_MHz": 0.235, "highest_NQR_line_MHz": 0.187}, "H2": {"Vzz_1e21_V_per_m2": 3.41, "asymmetry": 0.17, "isotope": "2H", "quadrupole_coupling_size_MHz": 0.235, "highest_NQR_line_MHz": 0.187}, "H3": {"Vzz_1e21_V_per_m2": 3.37, "asymmetry": 0.18, "isotope": "2H", "quadrupole_coupling_size_MHz": 0.233, "highest_NQR_line_MHz": 0.186}, "H4": {"Vzz_1e21_V_per_m2": 3.41, "asymmetry": 0.18, "isotope": "2H", "quadrupole_coupling_size_MHz": 0.236, "highest_NQR_line_MHz": 0.187}, "S1": {"Vzz_1e21_V_per_m2": 21.8, "asymmetry": 0.69, "isotope": "33S", "quadrupole_coupling_size_MHz": 36.6, "highest_NQR_line_MHz": 19.7}, "S2": {"Vzz_1e21_V_per_m2": 16.8, "asymmetry": 0.85, "isotope": "33S", "quadrupole_coupling_size_MHz": 28.1, "highest_NQR_line_MHz": 15.7}, "S3": {"Vzz_1e21_V_per_m2": 21.6, "asymmetry": 0.7, "isotope": "33S", "quadrupole_coupling_size_MHz": 36.3, "highest_NQR_line_MHz": 19.6}, "S4": {"Vzz_1e21_V_per_m2": 17.1, "asymmetry": 0.87, "isotope": "33S", "quadrupole_coupling_size_MHz": 28.7, "highest_NQR_line_MHz": 16.0}}}, "ground_state": {"method": "r²SCAN+rVV10", "program": "dft", "energy_above_hull_meV_per_atom": 215, "magnetic_order": "none"}, "notes_on_the_results": {"notes": ["By Löwdin's projections, N2's p orbital along the axis of Vzz holds 1.54 electrons, and the two across it 1.11 each on average; N4's p orbital along the axis of Vzz holds 1.54 electrons, and the two across it 1.12 each on average; N6's p orbital along the axis of Vzz holds 1.67 electrons, and the two across it 1.28 each on average. These counts move charge from anions to cations, so they compare only between sites with like neighbours, and to about 0.03 electron. In our tests such counts followed large changes of a gradient, but not always those of about 10%.", "Where the asymmetry is near 1, Vzz's sign and axis say little."]}, "run_times": {"this_property": ["r²SCAN+rVV10 single point with electric field gradients (76 atoms, 54 k-points): 59 s on 16 vCPUs (AMD EPYC).", "r²SCAN+rVV10 single point (76 atoms, 54 k-points): 73 s on 16 vCPUs (AMD EPYC).", "Together these used 35 vCPU-minutes."]}}